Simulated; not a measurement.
{"formula": "LiPd4P2", "space_group": "Cmmm", "property": "Bader charges", "method": {"name": "r²SCAN, with Bader's analysis of the density", "program": "our DFT code", "known_error": "In our tests on over 100 crystals, our DFT code's and VASP's mean charges of an element differed by 0.01 e in the median, and by about 0.3 e at most, in perchlorates, where our DFT code's match a calculation with all the electrons."}, "notes": ["A Bader charge is not an oxidation state: in a salt it's usually smaller, and in an alloy it also counts how the atoms share the space.", "Our own script averages the atoms' charges, and gives any maximum of the density on a bond between two like atoms of a non-metal or metalloid to those atoms.", "Electrons between the atoms, as in an electride, count as an atom's unless the density has a maximum there."], "values": {"mean_charges_e": {"Li": 0.9, "Pd": -0.19, "P": -0.07}, "mean_basin_volumes_Å3": {"Li": 3.9, "Pd": 17.9, "P": 15.7}}, "structure": {"cell": {"a": 4.097, "b": 12.704, "c": 4.101}, "sites": [["Li", "2a", 0, 0, 0], ["Pd", "4i", 0, 0.3327, 0], ["Pd", "4j", 0, 0.1714, 0.5], ["P", "4j", 0, 0.415, 0.5]], "relaxed_in": "r²SCAN", "starting_structure": "a calculated one from the Open Quantum Materials Database"}, "ground_state": {"method": "r²SCAN", "program": "our DFT code", "energy_above_hull_meV_per_atom": 25, "magnetic_order": "none"}, "run_times": {"this_property": ["Our DFT code, r²SCAN single point with Bader charges (7 atoms, 768 k-points): 10 s on 4 vCPUs (AMD EPYC)."]}}